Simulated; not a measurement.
{"formula": "Pr3Si2O8Cl", "space_group": "C2/c", "property": "electric field gradients and quadrupole couplings", "method": {"name": "r²SCAN", "program": "our DFT code", "known_error": "In our tests on 74 crystals, 83 quadrupole couplings of various elements lay typically 10% from the measured ones, and within 25% four times in five, though small ones can be far off."}, "notes": ["The gradients are for atoms at rest. Vzz is the tensor's principal value of largest size. A coupling is the size of eQVzz/h, for the isotope's tabulated quadrupole moment Q (Stone, IAEA, INDC(NDS)-0833, 2021). A site's number counts its element's sites in the structure's order.", "Any hyperfine field from the 4f moments of Pr is left out.", "The remaining notes are on the crystal's structure and ground state.", "Pr is calculated as trivalent, with its 4f electrons held in the core, so their moment and levels are left out. Its PAW file is pslibrary's, regenerated with an added f projector that was set by agreement with VASP.", "Pr's filled 4f level can really lie above the anions' bands, and narrow the gap greatly.", "The gap in r²SCAN is usually too narrow, unless a real 4f level lies inside it."], "values": {"sites": {"Pr1": {"Vzz_1e21_V_per_m2": null}, "Pr2": {"Vzz_1e21_V_per_m2": null}, "Si": {"Vzz_1e21_V_per_m2": -1.64, "asymmetry": 0.42}, "O1": {"Vzz_1e21_V_per_m2": 2.87, "asymmetry": 0.48, "isotope": "17O", "quadrupole_coupling_size_MHz": 1.78, "highest_NQR_line_MHz": 0.512}, "O2": {"Vzz_1e21_V_per_m2": 3.22, "asymmetry": 0.37, "isotope": "17O", "quadrupole_coupling_size_MHz": 1.99, "highest_NQR_line_MHz": 0.582}, "O3": {"Vzz_1e21_V_per_m2": 3.17, "asymmetry": 0.6, "isotope": "17O", "quadrupole_coupling_size_MHz": 1.96, "highest_NQR_line_MHz": 0.555}, "O4": {"Vzz_1e21_V_per_m2": 2.81, "asymmetry": 0.33, "isotope": "17O", "quadrupole_coupling_size_MHz": 1.74, "highest_NQR_line_MHz": 0.511}, "Cl": {"Vzz_1e21_V_per_m2": -3.62, "asymmetry": 0.26, "Vzz_axis": "at 86° to its shortest bond (to Pr)", "isotope": "35Cl", "quadrupole_coupling_size_MHz": 7.14, "highest_NQR_line_MHz": 3.61}}}, "structure": {"cell": {"a": 14.268, "b": 6.477, "c": 8.834, "beta": 98.27}, "sites": [["Pr", "4e", 0, 0.071, 0.25], ["Pr", "8f", 0.1862, 0.3943, 0.672], ["Si", "8f", 0.1584, 0.0538, 0.0264], ["O", "8f", 0.0778, 0.1242, 0.5342], ["O", "8f", 0.1459, 0.2358, 0.1469], ["O", "8f", 0.1541, 0.1136, 0.8476], ["O", "8f", 0.239, 0.4416, 0.4192], ["Cl", "4e", 0, 0.5228, 0.25]], "relaxed_in": "r²SCAN", "starting_structure": "a calculated one from the Materials Project"}, "ground_state": {"method": "r²SCAN", "program": "our DFT code", "energy_above_hull_meV_per_atom": 0, "magnetic_order_without_4f_moments": "none"}, "notes_on_the_results": {"notes": ["In 10²¹ V/m², Vzz comes out as +13.6 (asymmetry 0.45) at Pr1 and +16.5 (asymmetry 0.48) at Pr2. That isn't given as a value, since the 4f electrons are frozen as a round shell, which leaves out their own gradient.", "By Löwdin's projections, Cl's p orbital along the axis of Vzz holds 1.90 electrons, and the two across it 1.79 each on average. These counts move charge from anions to cations, so they compare only between sites with like neighbours, and to about 0.03 electron. In our tests an imbalance of under 0.2 electron followed the gradient poorly."]}, "run_times": {"this_property": ["Our DFT code, r²SCAN single point with electric field gradients (28 atoms, 120 k-points): 13 s on 16 vCPUs (AMD EPYC).", "Our DFT code, r²SCAN single point (28 atoms, 120 k-points): 17 s on 16 vCPUs (AMD EPYC).", "Together these used 8.0 vCPU-minutes."]}}